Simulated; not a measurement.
{"title": "Selective deposition: a molecule's loss from a full layer of EtOH [ethanol] on bare TiN(100), by heat", "notation": "A star marks what is bound to the surface. Where an atom or a bond is called the face's, it may be the layer's.", "scope": "Only a few sorts of loss were searched, and “the by-product” is whatever leaves the layer. The molecule's going back as it came isn't among them. What a scission leaves on the metal wasn't followed further. No other isomer of what leaves was searched.", "series": [{"series": "Selective deposition: a molecule's loss from a layer of EtOH [ethanol] on each surface, by heat", "what_changes": "the surface"}, {"series": "Selective deposition: a molecule's loss from a layer of each inhibitor on bare TiN(100), by heat", "what_changes": "the inhibitor"}], "method": {"slab": "The slab was cut from the bulk crystal, with 4 atomic layers. The lowest 2 are held at the bulk's places. Its pattern was then repeated in a wider cell. It carries a layer of C₂H₅O from EtOH, held by O–Ti bonds (EtOH → C₂H₅O* + ½ H₂), with 12 in the cell, or 6.7 per nm². Learned potentials proposed that packing, and it's full by our own criterion. For each sort of loss up to three molecules were tried, from the half that the potential finds better held (or the nearest pairs, for a disulfide), and the easiest is given. A weaker one may go sooner, and the last ones later. For this record DFT relaxed all but the 80 held atoms of the slab's 256 (Ti₈₀C₂₄H₆₀N₈₀O₁₂), in a periodic cell of 13.36 by 13.36 Å at 90° (1.78 nm²) that is 27.5 Å high.", "dft": "Plane-wave PAW DFT, with a cutoff of 540 eV (around which the plane waves fade out), a 2×2 mesh of k-points shifted from Γ by 0.5 and 0.5 of a step, Gaussian smearing of 0.2 eV and a dipole correction. Each gas is one molecule in a box, at the same cutoff. Structures were converged on r²SCAN+rVV10's own forces, to 0.03 eV/Å unless a doubt says otherwise, by our optimiser, in which a learned potential only chooses the next point. Each energy is then a single point with a search for lower electronic states, magnetic ones included. The values in optB88-vdW, rev-vdW-DF2 and RPBE are such single points on r²SCAN+rVV10's structures, and not those methods' own minima or saddles. RPBE has no dispersion term, so can put a state that dispersion binds, as it does a large adsorbed molecule, far too high.", "search_for_reactions": "The sorts of reaction were chosen by rule, from the molecule's groups and the face's sites. Each was searched with the potential PET-MAD (PET-MAD-S 1.6, learned from r²SCAN without spin), with D3(BJ) added, from many conformers at a few sites of each kind, by climbing from half-made bonds and by driving them. DFT followed the likeliest paths of the likeliest sorts, going by their tops and by how firmly their products are held. A product is its own path's, and a lower one may lie at another site. A saddle has a negative curvature in DFT, and was followed down on both sides. No barrier was searched for between the layer and a path's own start. A lower path, or another reaction altogether, may exist.", "warnings": "The optimiser's points go through the program's interface for dynamics, which can warn of a trajectory's energy whenever the search jumps to an unrelated structure. A real change of electronic state at a given structure shows against its single point, and is then listed as a doubt.", "states": "All of these are r²SCAN+rVV10's, unless a key names another method. An atom's number is its place in the cell, and a bonded neighbour is any atom within about 1.3 times the sum of the covalent radii, which at a saddle can be a mere contact. Energies count from the surface before the step, with any arriving gas far away. An imaginary wavenumber is from DFT's curvature along a direction that the optimiser's model gave, so its size is a lower limit. Atoms' moments are Hirshfeld's. The dipole is the whole cell's, and is positive where its positive end is on top. Lists of vibrations hold the other atoms still, and so can give a smaller imaginary one. Positions are those of the molecule and the atoms that hold it, with the vacuum along +z."}, "known_errors": ["This method's transition states missed our check against measurements: r²SCAN+rVV10 put 18 of 19, mostly of small molecules on silicon and metals, lower against the gas than experiments do, and was off by 0.38 eV on average (76% of their mean size, or 3.7 decades in a rate at 250 °C), and rev-vdW-DF2 by 0.30 eV (59%). A second check judged r²SCAN+rVV10's mean errors by pass marks that we fixed beforehand. Its measurements are mostly of small molecules, and its desorptions mostly of weakly bound ones, near 200 K. The 55 free-energy barriers to desorption from metals were 22% off, mostly too high, which passes, but is no better than guessing one value for all (rev-vdW-DF2 was 30% off, mostly too low, and misses). Without Au and Ag r²SCAN+rVV10's error is 32%, which would miss. The 31 on bare oxides and graphite were 18% off, which passes (rev-vdW-DF2 was 29% off, and misses). The 20 prefactors of desorption were 1.5 decades off, mostly too high, which only just passes, but is no better than guessing one value for all. The 16 free-energy barriers to a first reaction on metals were 26% off, mostly too low, which misses (rev-vdW-DF2 was 26% off, mostly too low, and misses). The 14 free-energy barriers to a layer's decomposition on metals were 51% off, mostly too high, which misses, and is no better than guessing one value for all (rev-vdW-DF2 was 50% off, and misses). The worst was four times too high, in a perfect layer that left its fragments no free site, and 3 more layers gave no value. The 10 chances that a precursor reacts at a collision were 4.2 decades off, too high in 8, which misses, and is no better than guessing one value for all (rev-vdW-DF2 was 4.0 decades off, too high in 8, and misses). About half of those references are our estimates from the dose that saturates a face, whereas the calculation is for its best site. The 12 chances that H₂ or CH₄ reacts at a collision with a metal were 1.6 decades off, too high in 12, which passes (rev-vdW-DF2 was 1.0 decades off, too high in 10, and passes). The 43 full layers' densities were 27% off, which misses. On metals the outcome was right for 42 of 43 molecules that react on heating, and 18 of 27 that leave whole, which misses. Another 5 of its slowest cases hadn't ended. No rate was checked for a precursor of Mo, Ru or Hf, on a native oxide, or for any precursor on a layer.", "Outside the rates, energies are electronic ones, extrapolated to no smearing, with no zero-point, thermal or entropy terms and no spin–orbit coupling. They hold for this slab and coverage, and the slab's size wasn't varied for this case.", "The layer is one small, perfect patch, and its neighbours' rearranging adds noise to every energy. A molecule beside a gap, a step or an earlier loss may go much sooner. One that has made further bonds to the face or to its neighbours, which this layer leaves out, may go much later.", "These are calculated steps on ideal slabs, and no forecast of whether or where a film grows, even where the methods agree. A rule that we built on such steps called 22 of 50 published cases of selective deposition rightly (44%), where always saying “no selectivity” gets 25."], "doubts": ["Some of these results are doubtful; see the notes after them."], "reactions": [{"sort": "O–C scission", "equation": "C₂H₅O* → C₂H₅* + O*", "reacting_bonds": {"where_the_path's_search_began": "with the C brought to a Ti atom bonded to five N and one O, for the first molecule that was tried", "bonds_to_break": ["O251–C250"], "pairs_that_the_search_drew_together": ["C250–Ti123"]}, "outcome": "Two saddles were found on the path.", "values": [{"quantity": "energy of the highest saddle, from the surface before it", "eV": {"r²SCAN+rVV10": 1.98, "optB88-vdW": 1.9, "rev-vdW-DF2": 2.0, "RPBE": 2.03}, "agreement": "The slab's 3 methods with dispersion agree on the sign, and span 0.10 eV, or 5% of r²SCAN+rVV10's value. RPBE, without dispersion, has the same sign as r²SCAN+rVV10."}, {"quantity": "reaction energy with all the products on the surface, from the surface before it"}], "notes": ["Where two minima follow each other on the path, the saddle between them wasn't located. They can differ in conformation or in bonding."], "states": [{"state": "the path's start", "is": "a minimum", "energy_eV": 0.12, "lengths_Å": {"O251–C250": 1.4, "C250–Ti123": 3.03}}, {"state": "saddle 1", "is": "a saddle", "energy_eV": 1.98, "lengths_Å": {"O251–C250": 2.18, "C250–Ti123": 3.53}, "imaginary_wavenumber_per_cm": 435, "bonded_neighbours_Å": {"Ti123": "O251 1.68, N159 2.15, N158 2.15, N155 2.17, N156 2.18, N103 2.56", "C250": "H256 1.08, H255 1.08, C249 1.47", "O251": "Ti123 1.68"}, "bader_charges_e": {"Ti123": 2.02, "C250": 0.04, "O251": -0.94}, "moments_muB": {"cell": 0.71, "Ti123": 0.08, "C250": 0.43, "O251": 0.01}, "work_function_eV": 3.35, "dipole_e_Å": -0.87}, {"state": "intermediate 1", "is": "a minimum", "energy_eV": 1.74, "lengths_Å": {"O251–C250": 3.01, "C250–Ti123": 4.35}}, {"state": "intermediate 2", "is": "a minimum", "energy_eV": 1.71, "lengths_Å": {"O251–C250": 3.22, "C250–Ti123": 4.57}}, {"state": "saddle 2", "is": "a saddle", "energy_eV": 1.74, "lengths_Å": {"O251–C250": 2.99, "C250–Ti123": 4.09}, "imaginary_wavenumber_per_cm": 67, "bonded_neighbours_Å": {"Ti123": "O251 1.64, N158 2.16, N159 2.16, N155 2.18, N156 2.20, N103 2.61", "C250": "H256 1.08, H255 1.09, C249 1.47", "O251": "Ti123 1.64"}, "bader_charges_e": {"Ti123": 2.01, "C250": -0.06, "O251": -0.96}, "moments_muB": {"cell": 0.99, "Ti123": 0.01, "C250": 0.69, "O251": 0.01}, "work_function_eV": 3.49, "dipole_e_Å": -1.01}, {"state": "the path's end", "is": "a minimum", "energy_eV": 0.72, "lengths_Å": {"O251–C250": 3.04, "C250–Ti123": 3.4}, "bonded_neighbours_Å": {"Ti123": "O251 1.64, N158 2.14, N155 2.17, N159 2.18, N156 2.22, N103 2.60", "C250": "H256 1.09, H255 1.09, C249 1.51, Ti124 2.12", "O251": "Ti123 1.64"}, "bader_charges_e": {"Ti123": 2.01, "C250": -0.37, "O251": -0.96}, "work_function_eV": 3.47, "dipole_e_Å": -1.0, "other_bonds_since_the_reactants": "Ti124–C250 formed"}], "vibrations_at_its_top": {"method": "r²SCAN+rVV10, harmonic, with imaginary wavenumbers written as negative", "moving_atoms": "CH3O", "zero_point_energy_less_the_reactants_eV": -0.13, "wavenumbers_per_cm": [3240, 3125, 2857, 1473, 1114, 1029, 995, 798, 790, 644, 517, 248, 218, 195, -403]}, "positions_Å": {"saddle 1": "N103 12.02 9.35 10.22; Ti123 12.03 9.34 12.78; N155 10.02 10.01 12.33; N156 12.71 11.36 12.34; N158 11.36 7.35 12.30; N159 14.03 8.68 12.31; C249 13.03 11.25 16.24; C250 13.56 9.92 15.90; O251 12.07 9.27 14.45; H255 14.39 9.81 15.21; H256 13.34 9.07 16.53", "the path's end": "N103 12.02 9.35 10.21; Ti123 12.01 9.30 12.80; Ti124 14.68 10.68 12.49; N155 10.01 10.01 12.31; N156 12.68 11.36 12.30; N158 11.36 7.33 12.28; N159 14.03 8.66 12.31; C249 13.49 11.78 15.19; C250 14.48 10.81 14.59; O251 11.94 9.15 14.44; H255 15.51 11.06 14.85; H256 14.25 9.81 14.94"}}, {"sort": "loss of an alkene", "equation": "C₂H₅O* → C₂H₄ + O* + H*", "reacting_bonds": {"where_the_path's_search_began": "with a hydrogen going to an N atom bonded to five Ti, for the first molecule that was tried", "bonds_to_form": ["H253–N156"], "bonds_to_break": ["O251–C250", "C249–H253"]}, "outcome": "Two saddles were found on the path.", "values": [{"quantity": "energy of the highest saddle, from the surface before it", "eV": {"r²SCAN+rVV10": 2.12, "optB88-vdW": 2.11, "rev-vdW-DF2": 2.12, "RPBE": 2.5}, "agreement": "The slab's 3 methods with dispersion agree on the sign, and span 0.01 eV, or 0% of r²SCAN+rVV10's value. RPBE, without dispersion, has the same sign as r²SCAN+rVV10."}, {"quantity": "reaction energy with all the products on the surface, from the surface before it"}, {"quantity": "reaction energy with the by-product in the gas, from the surface before it"}, {"quantity": "desorption energy of the by-product, which includes the surface's relaxation afterwards, with no barrier searched for"}], "states": [{"state": "saddle 2", "is": "a saddle", "energy_eV": 2.12, "lengths_Å": {"H253–N156": 1.03, "O251–C250": 1.91, "C249–H253": 2.33}, "angles_deg": {"C249–H253–N156": 124}, "imaginary_wavenumber_per_cm": 424, "bonded_neighbours_Å": {"N156": "H253 1.03, Ti84 2.18, Ti124 2.21, Ti132 2.21, Ti121 2.22, Ti123 2.25", "C249": "H252 1.08, H254 1.08, C250 1.39, Ti124 2.41", "C250": "H255 1.08, H256 1.08, C249 1.39", "O251": "Ti123 1.70", "H253": "N156 1.03"}, "bader_charges_e": {"N156": -1.68, "C249": -0.29, "C250": 0.11, "O251": -0.95, "H253": 0.42}, "work_function_eV": 3.32, "dipole_e_Å": -0.84, "other_bonds_since_the_reactants": "Ti124–C249 formed"}, {"state": "the path's end", "is": "a minimum", "energy_eV": 1.63, "lengths_Å": {"H253–N156": 1.03, "O251–C250": 3.01, "C249–H253": 2.45}, "bonded_neighbours_Å": {"N156": "H253 1.03, Ti124 2.19, Ti132 2.23, Ti121 2.23, Ti123 2.24, Ti84 2.26", "C249": "H252 1.09, H254 1.09, C250 1.33", "C250": "H255 1.08, H256 1.08, C249 1.33", "O251": "Ti123 1.65", "H253": "N156 1.03"}, "bader_charges_e": {"N156": -1.69, "C249": -0.15, "C250": -0.05, "O251": -0.98, "H253": 0.41}, "work_function_eV": 3.39, "dipole_e_Å": -0.91}, {"state": "the surface after the step", "is": "a minimum", "lengths_Å": {"H253–N156": 1.03}, "bonded_neighbours_Å": {"N156": "H253 1.03, Ti124 2.18, Ti121 2.21, Ti123 2.24, Ti132 2.26, Ti84 2.29", "O251": "Ti123 1.65", "H253": "N156 1.03"}, "bader_charges_e": {"N156": -1.69, "O251": -0.97, "H253": 0.41}, "work_function_eV": 3.44, "dipole_e_Å": -0.95}]}, {"sort": "loss of a β hydrogen", "equation": "C₂H₅O* → C₂H₄O + H*", "outcome": "All the structures that it had calculated, on any proposed path, were then linked to their near neighbours. The top that is given is the highest structure on the lowest such chain from the whole molecule to a product of this sort, perhaps at another site. That product lies at about +1.8 eV in r²SCAN+rVV10, but the products that are given are the first search's. Any doubts or notes on a saddle or a path are the first search's.", "doubts": ["Its top is the highest structure on the lowest way through all that DFT's search calculated, and may be no true saddle.", "Some of these results are doubtful; see the notes after them."], "reference": "Its energies count from another form of the surface, 0.03 eV below the prepared one in r²SCAN+rVV10.", "values": [{"quantity": "energy of the approximate top, from the surface before it", "eV": {"optB88-vdW": 2.85, "rev-vdW-DF2": 2.77, "RPBE": 3.02}}, {"quantity": "reaction energy with all the products on the surface, from the surface before it"}, {"quantity": "reaction energy with the by-product in the gas, from the surface before it"}, {"quantity": "desorption energy of the by-product, which includes the surface's relaxation afterwards, with no barrier searched for"}], "states": [{"state": "the approximate top", "lengths_Å": {"C234–H240": 3.78, "H240–Ti138": 1.77, "O235–Ti126": 2.12}, "bonded_neighbours_Å": {"Ti126": "N106 2.07, N149 2.09, N148 2.10, N144 2.13, N143 2.14, O235 2.12", "Ti138": "H240 1.77, N118 2.02, N143 2.04, N144 2.12, N152 2.13, N141 2.27", "C234": "H239 1.10, O235 1.23, C233 1.48", "O235": "C234 1.23, Ti126 2.12", "H240": "Ti138 1.77"}, "bader_charges_e": {"Ti126": 1.95, "Ti138": 1.77, "C234": 0.95, "O235": -1.23, "H240": -0.09}, "work_function_eV": 3.08, "dipole_e_Å": -0.6}, {"state": "the path's end", "is": "a minimum", "energy_eV": 1.67, "lengths_Å": {"C234–H240": 4.19, "H240–Ti138": 3.05, "O235–Ti126": 2.11}, "bonded_neighbours_Å": {"Ti126": "N106 2.08, N149 2.10, N148 2.11, N143 2.13, N144 2.13, O235 2.11", "Ti138": "N118 1.96, N143 2.10, N144 2.10, N141 2.12, N152 2.13", "C234": "H239 1.10, O235 1.23, C233 1.48", "O235": "C234 1.23, Ti126 2.11", "H240": "O211 0.97"}, "bader_charges_e": {"Ti126": 1.95, "Ti138": 1.85, "C234": 0.95, "O235": -1.22, "H240": 0.6}, "work_function_eV": 2.97, "dipole_e_Å": -0.49, "other_bonds_since_the_reactants": "O211–H240 formed, and Ti135–O211 parted"}, {"state": "the surface after the step", "is": "a minimum", "lengths_Å": {"H240–Ti138": 3.06}, "bonded_neighbours_Å": {"Ti126": "N106 1.97, N149 2.09, N148 2.10, N144 2.11, N143 2.11", "Ti138": "N118 1.97, N143 2.09, N144 2.10, N141 2.12, N152 2.13", "H240": "O211 0.97"}, "bader_charges_e": {"Ti126": 1.88, "Ti138": 1.86, "H240": 0.6}, "work_function_eV": 3.15, "dipole_e_Å": -0.65, "other_bonds_since_the_reactants": "O211–H240 formed, and Ti135–O211 parted"}], "notes_on_the_results": {"doubts": ["By the path's end, O211–H240 formed too. The energies include that.", "At the saddle none of the step's own bonds is clearly forming or breaking: each is either well beyond a bond's length or little changed by the unstable mode, in which H240 moves most. So it's either a very loose saddle or that of another motion on the way, such as a group's turning. Values that rest on it are this path's, and a better path may lie lower.", "The single point of the saddle has a force of 0.28 eV/Å, where the run that made its structure had 0.03. That run had no spin, and the single point has moments."]}}], "notes_on_the_results": {"doubts": ["In C₂H₅O* → C₂H₅* + O* nothing was followed to the gas. Its products lie where the path ended, which may be far above their lowest places. So the molecule may decompose nearly as fast as it crosses that top."]}, "run_times": ["r²SCAN+rVV10 relaxation, with the learned potential PET-MAD choosing the steps, 5 runs (249 to 256 atoms): 399 to 1,122 s each on 16 vCPUs (AMD EPYC, Intel Xeon).", "a run of the DFT code that needed more memory, 8 runs (250 to 256 atoms): 904 to 3,103 s each on 16 vCPUs (AMD EPYC, Intel Xeon).", "r²SCAN+rVV10 single point, with a search for lower electronic states, 14 runs (250 to 256 atoms): 365 to 2,969 s each on 32 vCPUs (AMD EPYC, Intel Xeon).", "search for the step's paths with the learned potential PET-MAD and D3(BJ), 3 runs (256 atoms): 2,861 to 5,879 s each on 32 vCPUs (AMD EPYC, Intel Xeon).", "r²SCAN+rVV10 search for saddles and their ends in the DFT code, with the learned potential PET-MAD choosing the steps, 3 runs (256 atoms): 9,730 to 54,722 s each on 16 vCPUs (Intel Xeon).", "r²SCAN+rVV10 single point, with a search for lower electronic states, 9 runs (249 to 256 atoms): 1,213 to 4,069 s each on 16 vCPUs (AMD EPYC, Intel Xeon).", "r²SCAN+rVV10 search for saddles and their ends in the DFT code, with the learned potential PET-MAD choosing the steps (256 atoms): 19,918 s on 32 vCPUs (AMD EPYC).", "rev-vdW-DF2 single point, with a search for lower electronic states, 3 runs (256 atoms): 461 to 728 s each on 16 vCPUs (AMD EPYC, Intel Xeon).", "optB88-vdW single point, with a search for lower electronic states, 3 runs (256 atoms): 730 to 1,684 s each on 16 vCPUs (AMD EPYC, Intel Xeon).", "RPBE single point, with a search for lower electronic states, 3 runs (256 atoms): 670 to 2,025 s each on 16 vCPUs (AMD EPYC, Intel Xeon).", "rev-vdW-DF2 single points on 3 structures in the DFT code, with a search for lower electronic states, 2 runs (256 atoms): 776 to 1,049 s each on 32 vCPUs (AMD EPYC, Intel Xeon).", "optB88-vdW single points on 3 structures in the DFT code, with a search for lower electronic states, 2 runs (256 atoms): 1,234 to 4,416 s each on 32 vCPUs (Intel Xeon).", "RPBE single points on 3 structures in the DFT code, with a search for lower electronic states, 2 runs (256 atoms): 780 to 1,894 s each on 32 vCPUs (AMD EPYC).", "r²SCAN+rVV10 relaxation of a molecule in the DFT code, with the learned potential PET-MAD choosing the steps, 2 runs (6 to 7 atoms): 27 to 75 s each on 8 vCPUs (AMD EPYC, Intel Xeon).", "r²SCAN+rVV10 single point of a molecule in the DFT code, with a search for lower electronic states, 2 runs (6 to 7 atoms): 38 to 83 s each on 8 vCPUs (Intel Xeon).", "rev-vdW-DF2 single point of a molecule in the DFT code, with a search for lower electronic states, 2 runs (6 to 7 atoms): 22 to 66 s each on 8 vCPUs (AMD EPYC, Intel Xeon).", "optB88-vdW single point of a molecule in the DFT code, with a search for lower electronic states, 2 runs (6 to 7 atoms): 23 to 64 s each on 8 vCPUs (AMD EPYC, Intel Xeon).", "RPBE single point of a molecule in the DFT code, with a search for lower electronic states, 2 runs (6 to 7 atoms): 14 to 33 s each on 8 vCPUs (AMD EPYC, Intel Xeon).", "rev-vdW-DF2 single points on 4 structures in the DFT code, with a search for lower electronic states (256 atoms): 3,883 s on 16 vCPUs (Intel Xeon).", "optB88-vdW single points on 4 structures in the DFT code, with a search for lower electronic states (256 atoms): 8,440 s on 16 vCPUs (Intel Xeon).", "RPBE single points on 4 structures in the DFT code, with a search for lower electronic states (256 atoms): 1,902 s on 16 vCPUs (AMD EPYC).", "r²SCAN+rVV10 force constants by finite differences in the DFT code (256 atoms): 12,148 s on 32 vCPUs (Intel Xeon).", "r²SCAN+rVV10 force constants by finite differences in the DFT code, 5 runs (256 atoms): 2,342 to 13,274 s each on 16 vCPUs (Intel Xeon)."]}